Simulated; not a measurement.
{"formula": "LaAu2Si2", "space_group": "I4/mmm", "property": "phonon spectrum", "method": {"name": "harmonic phonons by finite displacements in r²SCAN", "program": "The DFT code for the forces and phonopy 4.13 for the interpolation, with our own scripts for the force constants and sums", "known_error": "In our tests on crystals that r²SCAN makes metals without moments, the entropy at 298 K was typically 2% from the measured one and at worst 13% too low (13 crystals), the highest optical frequency at Γ, without any longitudinal shift, typically 4% and at worst 14% (14), and the zone's boundary wasn't tested."}, "notes": ["The force constants are from frozen waves at 10 distinct wavevectors, on a superlattice that is at least 12 Å across.", "The electrons are smeared by 0.15 eV, which weakens any anomaly that comes from the Fermi surface.", "The sums over the modes are given whether or not the crystal survives to each temperature, and leave out anharmonicity, thermal expansion and the electrons' part.", "The k-points can move a metal's low modes far: in our tests a denser mesh raised one by half in one metal, and made a large imaginary one real in another.", "An instability that the Fermi surface causes between the calculated wavevectors could be missed, as could a weak one to a uniform strain.", "The Debye temperature is that of a Debye spectrum with the same mean frequency, and can lie far from the usual one, which rests on the sound waves.", "The dispersion's lines are in the reciprocal axes of the conventional cell, and run from Γ up to the wave that doubles the primitive cell. A point with * is interpolated, which is least sure for the lowest branches, and can make a real mode imaginary.", "Wavevectors q are in the reciprocal axes of the conventional cell.", "The values leave out spin–orbit coupling."], "values": {"has_imaginary_modes": false, "highest_frequency_cm-1": 406, "optical_frequencies_at_gamma_cm-1": [56, 60, 60, 95, 95, 121, 193, 218, 218, 261, 261, 406], "frequencies_at_zone_boundary_cm-1": {"q = (1/2, 0, 1/2)": [49, 50, 58, 62, 74, 75, 106, 116, 124, 221, 237, 242, 270, 286, 386], "q = (1/2, 1/2, 0)": [49, 57, 58, 66, 66, 87, 109, 112, 121, 226, 255, 269, 273, 294, 396], "q = (0, 0, 1)": [51, 51, 54, 54, 67, 80, 96, 96, 112, 230, 230, 250, 250, 254, 369]}, "dispersion_cm-1": {"(ζ, 0, 0)": {"ζ = 0": [0, 0, 0, 56, 60, 60, 95, 95, 121, 193, 218, 218, 261, 261, 406], "ζ = 1/4*": [33, 43, 53, 57, 66, 68, 103, 107, 118, 202, 223, 236, 253, 275, 403], "ζ = 1/2": [53, 55, 59, 61, 65, 78, 106, 114, 123, 224, 238, 241, 261, 286, 389], "ζ = 3/4*": [52, 54, 58, 67, 69, 74, 98, 110, 114, 235, 241, 248, 258, 262, 374], "ζ = 1": [51, 51, 54, 54, 67, 80, 96, 96, 112, 230, 230, 250, 250, 254, 369]}, "(ζ, ζ, 0)": {"ζ = 0": [0, 0, 0, 56, 60, 60, 95, 95, 121, 193, 218, 218, 261, 261, 406], "ζ = 1/8*": [30, 32, 50, 55, 62, 63, 98, 101, 120, 197, 223, 225, 263, 264, 405], "ζ = 1/4": [44, 53, 56, 65, 66, 77, 105, 109, 117, 209, 236, 244, 269, 271, 401], "ζ = 3/8*": [48, 58, 61, 62, 68, 86, 110, 110, 119, 221, 250, 262, 272, 286, 397], "ζ = 1/2": [49, 57, 58, 66, 66, 87, 109, 112, 121, 226, 255, 269, 273, 294, 396]}, "(0, 0, ζ)": {"ζ = 0": [0, 0, 0, 56, 60, 60, 95, 95, 121, 193, 218, 218, 261, 261, 406], "ζ = 1/4*": [21, 21, 34, 59, 60, 60, 96, 96, 121, 200, 221, 221, 260, 260, 400], "ζ = 1/2": [38, 38, 59, 59, 59, 63, 96, 96, 119, 221, 226, 226, 256, 256, 387], "ζ = 3/4*": [48, 48, 56, 56, 66, 74, 96, 96, 115, 230, 230, 244, 252, 252, 374], "ζ = 1": [51, 51, 54, 54, 67, 80, 96, 96, 112, 230, 230, 250, 250, 254, 369]}}, "density_of_states": {"bin_width_cm-1": 25, "percent_of_modes": [0, 5, 30, 7, 18, 0, 0, 0, 5, 10, 13, 5, 0, 0, 0, 6, 1]}, "mean_frequency_cm-1": 156, "mean_frequency_by_element_cm-1": {"La": 109, "Au": 69, "Si": 266}, "debye_temperature_of_the_mean_frequency_K": 299, "widest_gap_cm-1": 75, "branch_groups": [{"branches": 6, "range_cm-1": [0, 87], "kinetic_energy_percent": {"Au": 92}}, {"branches": 3, "range_cm-1": [95, 124], "kinetic_energy_percent": {"La": 89}}, {"branches": 5, "range_cm-1": [193, 294], "kinetic_energy_percent": {"Si": 95}}, {"branches": 1, "range_cm-1": [369, 406], "kinetic_energy_percent": {"Si": 100}}], "zero_point_energy_meV_per_atom": 29.0, "vibrational_free_energy_meV_per_atom": {"50 K": 28, "100 K": 22, "200 K": -2, "298 K": -37, "600 K": -188, "1000 K": -446}, "vibrational_entropy_J_per_K_mol_atoms": {"50 K": 6.7, "100 K": 16.1, "200 K": 29.6, "298 K": 38.7, "600 K": 55.5, "1000 K": 68.1}, "isochoric_heat_capacity_J_per_K_mol_atoms": {"50 K": 10.4, "100 K": 16.7, "200 K": 21.8, "298 K": 23.4, "600 K": 24.5, "1000 K": 24.8}, "isochoric_specific_heat_at_298_K_J_per_g_K": 0.199, "mean_on_site_force_constant_N_per_m": {"La": 102, "Au": 71, "Si": 125}, "rms_displacement_along_one_axis_at_298_K_Å": {"La": 0.078, "Au": 0.101, "Si": 0.085}, "rms_displacement_along_one_axis_at_0_K_Å": {"La": 0.035, "Au": 0.037, "Si": 0.051}, "rms_displacement_by_axis_at_298_K_Å": {"La": {"c": 0.079, "perpendicular to c": 0.077}, "Au": {"c": 0.102, "perpendicular to c": 0.101}, "Si": {"c": 0.08, "perpendicular to c": 0.088}}}, "structure": {"cell": {"a": 4.374, "c": 10.238}, "sites": [["La", "2a", 0, 0, 0], ["Au", "4d", 0, 0.5, 0.25], ["Si", "4e", 0, 0, 0.3844]], "relaxed_in": "r²SCAN", "starting_structure": "a measured one from the Crystallography Open Database"}, "ground_state": {"method": "r²SCAN", "program": "dft", "energy_above_hull_meV_per_atom": 0, "magnetic_order": "none"}, "notes_on_the_results": {"notes": ["The zone's boundary is listed only where a wave doubles the cell. The softest mode there has 87% of its kinetic energy on Au and 13% on La, and moves the atoms mostly along c. Au moves furthest."]}, "run_times": {"this_property": ["r²SCAN single point (5 atoms, 1,024 k-points): 9 s on 4 vCPUs (Intel Xeon).", "r²SCAN single point, 35 runs: from 17 s (5 atoms, 1,024 k-points) to 2.3 min (20 atoms, 256 k-points) on 16 vCPUs (Intel Xeon), summing to 41 min.", "phonopy, phonon spectrum and thermal properties from given force constants (5 atoms): 1 s on 4 vCPUs (AMD EPYC).", "phonopy, phonon density of states from given force constants (5 atoms): 2 s on 4 vCPUs (AMD EPYC).", "phonopy, phonon dispersion from given force constants (5 atoms): 2 s on 4 vCPUs (AMD EPYC).", "Together these used 11 vCPU-hours."]}}